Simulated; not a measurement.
{"formula": "BiNiB3O7", "space_group": "Aem2", "property": "relaxed structure and formation energy", "method": {"name": "r²SCAN+U (U = 2.4 eV on Ni)", "program": "dft", "known_error": "On oxides and halides with a U in our tests, it missed measured formation enthalpies by 0.03 eV per atom and volumes by 1% on average. Its competing phases and elements may have used any of our builds. Put on one zero, their energies agreed within 0.13 meV per atom in nine of ten, but about one magnetic run in fifty ended in another state."}, "notes": ["A learned potential took the relaxation's first steps, and DFT finished it. No distortion of lower symmetry was looked for, except any that an order of spins or orbitals brings, so the crystal may be unstable against one.", "The values with spin–orbit coupling rest on a further run, with no atom moved and the spins started along c. All the others leave it out. In our tests on four compounds of Pb, formation energies lay 0.12 eV per atom below measured enthalpies on average without the coupling, and 0.03 below with it.", "The hull is built from a list of measured and predicted phases of these elements, in the same method. Most of those were relaxed by a learned potential and then loosely by DFT, which in a few left the potential's cell as it was.", "The energies of the metals with a U, and of O₂, F₂ and Cl₂, each have a shift that is fitted to measured formation enthalpies.", "A label such as B1 counts that element's sites, in the structure's order.", "Our list of phases has no other structure of this formula, so none was compared.", "Its gap is called direct or indirect in the zone of the magnetic cell, which is twice as large as the crystal's primitive cell and folds its bands.", "In our tests on oxides of divalent Mn or Ni, the gap in r²SCAN with a U was mostly too narrow, by up to 1.8 eV.", "With spin–orbit coupling a gap in r²SCAN+U is usually too narrow, so it needn't be nearer the real one than the gap without.", "r²SCAN+U can choose the wrong magnetic order, or give one to a crystal that really has none."], "caution": "Some of these results are doubtful; see the notes after them.", "structure": {"cell": {"a": 4.601, "b": 11.88, "c": 8.082}, "sites": [["Bi", "4c", 0.0448, 0.25, 0], ["Ni", "4a", 0, 0, 0.2003], ["B", "4b", 0.5, 0, 0.4455], ["B", "8d", 0.451, 0.1339, 0.6937], ["O", "4c", 0.3201, 0.25, 0.6858], ["O", "8d", 0.2417, 0.1389, 0.1899], ["O", "8d", 0.3114, 0.0729, 0.5497], ["O", "8d", 0.3224, 0.0767, 0.8427]], "relaxed_in": "r²SCAN+U (U = 2.4 eV on Ni)", "before_relaxation": {"source": "a guess, made by putting other elements into another crystal's structure, and relaxing or resizing it with learned potentials", "space_group": "Aem2", "cell": {"a": 4.594, "b": 11.851, "c": 8.068}, "sites": [["Bi", "4c", 0.0445, 0.25, 0], ["Ni", "4a", 0, 0, 0.2033], ["B", "4b", 0.5, 0, 0.449], ["B", "8d", 0.4504, 0.1342, 0.6971], ["O", "4c", 0.3172, 0.25, 0.6898], ["O", "8d", 0.2417, 0.1393, 0.1931], ["O", "8d", 0.3109, 0.073, 0.5531], ["O", "8d", 0.3218, 0.0769, 0.8462]]}}, "values": {"formation_energy_eV_per_atom": -2.217, "energy_above_hull_meV_per_atom": 0, "band_gap_eV": 3.09, "gap_is_direct": false, "least_direct_gap_eV": 3.15, "density_g_per_cm3": 6.2, "volume_Å3_per_atom": 9.2, "magnetic_order": "antiferromagnetic", "kind_of_order_is_decided_in_this_method": true, "net_moment_μB_per_formula_unit": 0.0, "formation_energy_with_spin_orbit_eV_per_atom": -2.177, "band_gap_with_spin_orbit_eV": 2.7, "dimensions_of_bonding": 3, "is_polar": true, "nearest_neighbours_Å": {"B–O": 1.42, "Ni–O": 1.99, "Bi–O": 2.22}, "neighbours": {"Bi": "8 O (3 at 2.22 to 2.25 and 5 at 2.70 to 2.84 Å) [2 more O at 3.12 Å]", "Ni": "6 O (2 at 1.99, 2 at 2.07 and 2 at 2.09 Å) [NiO₆ octahedron, angles 69 to 113°]", "B1 and B2": "4 O at 1.42 to 1.51 Å", "O1": "2 B at 1.51 Å (133° apart) and 2 Bi at 2.25 and 2.84 Å", "O2": "1 B at 1.42 Å, 1 Ni at 1.99 Å and 1 Bi at 2.22 Å", "O3 and O4": "2 B at 1.48 to 1.51 Å (118 to 121° apart), 1 Ni at 2.07 to 2.09 Å and 1 Bi at 2.70 to 2.74 Å"}, "shortest_distances_of_other_pairs_Å": {"Bi–B": 3.09, "Bi–Ni": 3.39}, "lowest_mixture_of_other_formulas": [{"formula": "BiB3O6", "space_group": "Pca2_1", "share_of_atoms": 0.833, "formation_energy_eV_per_atom": -2.396, "structure_is_from": "the Materials Project"}, {"formula": "NiO", "space_group": "Fm-3m", "share_of_atoms": 0.167, "formation_energy_eV_per_atom": -1.234, "structure_is_from": "the Materials Project"}], "energy_above_that_mixture_meV_per_atom": -15}, "notes_on_the_results": {"notes": ["Through its 8 O, Bi shares edges with 2 Ni and 4 B, and corners with 2 Bi, 2 Ni and 6 B. Through its 6 O, Ni shares edges with 2 Bi and 2 B, and corners with 2 Bi and 6 B. Through its 4 O, B1 shares corners with 4 Bi, 4 Ni and 4 B (B–O–B 118 to 121°). Through its 4 O, B2 shares edges with 2 Bi and 1 Ni, and corners with 1 Bi, 1 Ni and 3 B (B–O–B 118 to 133°).", "The formation energy is relative to rhombohedral Bi, Ni's fitted energy, α-rhombohedral B and O₂'s fitted energy.", "The relaxed crystal is itself among the listed phases, one built by analogy with a form of LaNiB₃O₇.", "Occupations of the d shells' natural orbitals, out of 1 for each spin, with U = 2.4 eV on Ni: Ni, majority 1.00 × 4, 0.99 and minority 1.00 × 2, 0.99, 0.16, 0.14.", "Its band edges weren't searched for again with spin–orbit coupling, so its gap with that may be too wide."]}, "run_times": {"relaxation_and_ground_state": ["The learned potential PET-OMat, first guess at the structure, which DFT may not use (24 atoms): 12 s on 4 vCPUs (AMD EPYC).", "r²SCAN+U single point, 6 runs (24 atoms): from 14 s (54 k-points, light settings) to 34 s (54 k-points, spin-polarised) on 4 vCPUs (AMD EPYC), summing to 2.2 min.", "r²SCAN+U single point, 12 runs (spin-polarised): from 11 s (24 atoms, 54 k-points, light settings) to 70 s (48 atoms, 96 k-points) on 16 vCPUs, summing to 5.0 min.", "r²SCAN+U relaxation (24 atoms, 54 k-points, spin-polarised, 6 steps): 19 s on 16 vCPUs (AMD EPYC).", "r²SCAN+U single point with band energies, 4 runs (48 atoms, spin-polarised): from 21 s (16 k-points, bands at 11 k-points) to 1.8 min (96 k-points, bands at 56 k-points) on 16 vCPUs (AMD EPYC), summing to 4.4 min.", "r²SCAN+U+SOC single point with band energies (48 atoms, 16 k-points, bands at 11 k-points): 6.6 min on 16 vCPUs (AMD EPYC).", "Together these used 4.5 vCPU-hours."]}}